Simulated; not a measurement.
{"formula": "HfZrO4", "space_group": "Cmmm", "property": "a dopant's or impurity's charge states, levels and formation energy", "of": {"defect": "interstitial Li"}, "series": ["Guests between the atoms in HfZrO4 (Cmmm)", "Li between the atoms in different crystals"], "results": {"r²SCAN": {"method": {"name": "r²SCAN supercell at one k-point, searched from several starting structures in PBEsol, corrected for its size, and set against HSE06's band edges, with the energies of the states that are stable or nearly so from a larger supercell of 144 atoms", "program": "VASP 6.6.1 for the supercells and the alignment of the band edges, and our DFT code for the host's permittivities, gap in HSE06 and competing phases, with our own scripts for the search, the relaxations and the size correction", "known_error": "As it's run here, against 10 measured levels of interstitials (all in Si or Ge), this method was 0.08 eV off on average, or 7% of the gap (18% at worst), where guessing mid-gap is 27% off. Any that it didn't find in the gap (2) count as at its edge. That passed our mark. The tests of the method as it's run here weren't blind: the calculation, and our rules for which values count, were refined after results on those cases had been seen, though nothing was fitted to them. Formation energies were checked only for 8 interstitial 3d metals in Si, and were 0.43 eV (16%) from measured ones on average, and mostly too low.", "formation_energies": "They are VASP's, all lowered by 0.03 eV, which is our DFT code's difference from it on single points at a charge of +1, each with its own elements. That is because VASP's PAW files here are lighter."}, "values": {"host_band_gap_in_HSE06_eV": 5.3, "stable_charges": [1, 0], "further_charges_may_be_stable": true, "transition_levels": [{"charges": "+1/0", "rests_on": "the carrier's orbital in the distorted cell without it, which avoids self-interaction", "above_valence_band_eV": 4.76, "below_conduction_band_eV": 0.54, "kind": "electron localised at the defect"}], "formation_energy_with_fermi_level_at_valence_band_top_eV": {"+1": -3.83, "0": 0.93}, "formation_energy_with_fermi_level_in_mid_gap_eV": -1.18, "growth_for_these_energies": {"favours_the_defect": "most", "chemical_potentials_from_elements_at_0_K_eV": {"Li": -0.61}, "in_equilibrium_with": ["the phases into which the crystal would decompose, in its place", "solid ZrO (structure by analogy)", "solid Li₂HfO₃ from the Materials Project", "solid ZrO₂ from the Materials Project", "solid HfO₂ from the Materials Project"]}, "unpaired_electrons": {"+1": 0, "0": 1}, "capture_of_a_carrier": {"charge_before": 0, "captures": "hole", "zero_phonon_line_eV": 4.76, "relaxation_energy_eV": 0.86, "mean_phonon_energy_meV": 79, "huang_rhys_factor": 10.9, "classical_barrier_to_nonradiative_capture_eV": 4.41, "emission_peak_if_radiative_eV": 3.9, "emission_width_at_300_K_eV": 0.64}}, "bader_charges": {"method": "Bader's partition of r²SCAN's density in our DFT code, on VASP's structures and spins, in units of e. They are usually much smaller than formal charges.", "by_the_cell's_charge": {"+1": {"guest": 0.87, "nearest_neighbours": [{"element": "O", "count": 4, "mean_charge": -1.42, "in_the_perfect_crystal": -1.37}]}, "−1": {"guest": 0.88, "nearest_neighbours": [{"element": "O", "count": 5, "mean_charge": -1.42, "in_the_perfect_crystal": -1.36}]}}}, "second_code": {"method": "Our DFT code repeated the stable states in r²SCAN as single points on VASP's structures and spins, with its own PAW files and its own energies of the elements. It then searched each for a lower electronic state, with the spin free and the atoms held. The structures, the band edges, any change in a larger supercell and any hydrogen-like estimate are taken from the first calculation, so those aren't checked. For a localised carrier only the closed shell at its structure was repeated, since its energy is taken from that.", "levels_above_valence_band": {"(+1/0)": {"VASP_eV": 4.76, "dft_eV": 4.81, "difference_as_percent_of_the_gap": 0.9}}, "formation_energy_from_the_elements_in_mid_gap": {"VASP_eV": -1.76, "dft_eV": -1.79, "difference_as_percent": -1.9}, "search_by_charge": {"+1": "It found no state more than 0.05 eV lower.", "−1": "It found no state more than 0.05 eV lower."}}}, "HSE06": {"method": {"name": "HSE06 supercell at one k-point, with the atoms relaxed from where r²SCAN left them after a search in PBEsol, and corrected for its size, with r²SCAN's changes of energy in a larger supercell of 144 atoms", "program": "Our DFT code, after the semilocal runs in VASP 6.6.1, with our own scripts for the search, the relaxations and the size correction", "known_error": "As it's run here, against 9 measured levels of interstitials (all in Si or Ge), this method was 0.13 eV off on average, or 12% of the gap (28% at worst), where guessing mid-gap is 26% off. Any that it didn't find in the gap (2) count as at its edge. That missed our pass mark, since it lacked over a fifth of the levels. It gave no value for 1 more. The tests of the method as it's run here weren't blind: the calculation, and our rules for which values count, were refined after results on those cases had been seen, though nothing was fitted to them."}, "values": {"host_band_gap_eV": 5.36, "stable_charges": null, "transition_levels": null}}, "DD-RSH-CAM": {"method": {"name": "DD-RSH-CAM supercell at one k-point, with the atoms relaxed from where r²SCAN left them after a search in PBEsol, and corrected for its size, with r²SCAN's changes of energy in a larger supercell of 144 atoms", "program": "Our DFT code, after the semilocal runs in VASP 6.6.1, with our own scripts for the search, the relaxations and the size correction", "known_error": "As it's run here, against 9 measured levels of interstitials (all in Si or Ge), this method was 0.23 eV off on average, or 20% of the gap (54% at worst), and mostly too high, where guessing mid-gap is 26% off. Any that it didn't find in the gap (2) count as at its edge. That missed our pass mark, since it lacked over a fifth of the levels. It gave no value for 1 more. The tests of the method as it's run here weren't blind: the calculation, and our rules for which values count, were refined after results on those cases had been seen, though nothing was fitted to them."}, "values": {"host_band_gap_eV": 6.52, "stable_charges": [1, 0], "further_charges_may_be_stable": true, "transition_levels": [{"charges": "+1/0", "above_valence_band_eV": 5.95, "below_conduction_band_eV": 0.58}], "capture_of_a_carrier": {"charge_before": 0, "captures": "hole", "zero_phonon_line_eV": 5.95, "relaxation_energy_eV": 1.08, "mean_phonon_energy_meV": 79, "huang_rhys_factor": 13.6, "classical_barrier_to_nonradiative_capture_eV": 5.5, "emission_peak_if_radiative_eV": 4.87, "emission_width_at_300_K_eV": 0.72}}}}, "agreement": "The functionals r²SCAN and DD-RSH-CAM agree that this defect can turn positive (a donor level), and that it is stable at a charge of +1 and 0. A level counts here however deep it is, and needn't dope the crystal. Further charges may be stable in each. The defect has no settled list of charges in HSE06. The one level that can be compared is (+1/0): r²SCAN and DD-RSH-CAM put it 90% and 91% of the way up their gaps, and differ by 1% of the gap. Levels that aren't settled in HSE06 are left out of this comparison, and may differ more. These results aren't independent: the hybrids start from r²SCAN's structures and spins, or from each other's, and try no other charge, and r²SCAN takes HSE06's band edges.", "formation_energy_from_the_elements_in_mid_gap": {"about": "The guest comes from its element at 0 K, and any atom that it replaces returns to its own, so no compound limits their chemical potentials. The Fermi level is in the middle of HSE06's gap, and each method has its own lowest charge there. The elements have r²SCAN's structures and magnetic orders in each method, but for weak moments and moves worth under 0.05 eV, and any change that r²SCAN found in a larger supercell is added in each. Unless it's noted otherwise, the r²SCAN and rev-vdW-DF2 values are VASP's, shifted by our DFT code's difference from it on single points in r²SCAN. The HSE06 value comes from the same code and supercells as its levels, with no dispersion forces. The rev-vdW-DF2 value comes from single points in VASP on r²SCAN's structures and spins, at each charge within 0.5 eV of the lowest in r²SCAN. HSE06's and rev-vdW-DF2's formation energies haven't been checked against measurements.", "r²SCAN": {"program": "VASP, shifted towards our DFT code", "charge": 1, "energy_eV": -1.79}, "HSE06": {"no_value": "It isn't settled in this method."}, "rev-vdW-DF2": {"program": "VASP, shifted towards our DFT code", "charge": 1, "energy_eV": -1.69}, "agreement": {"on_the_sign": "they agree", "spread_eV": 0.1, "spread_as_percent_of_the_mean_size": 6}}, "explaining_quantities": {"about": "These are for the first supercell, and the charges that came out stable, except those whose energy is only an estimate. Each functional relaxes from the last one's structure, and stops once it's predicted to gain under 8 meV more (16 in r²SCAN, after its first step), so distances may be a few hundredths of an Å off its own minimum, or still the last one's. One k-point can split bonds that should be equal, by as much as 6% for a soft centre in a narrow gap, and so a splitting of that size doesn't show a real distortion. A guest's move off its site may be false too. Orbitals are Kohn–Sham ones at the supercell's one k-point, which misses the band edges, and count from that functional's own valence-band top with no correction for the cell's charge, so they aren't transition levels. The nearest atoms needn't all be bonded.", "host_band_edges_on_r²SCAN's_structure_with_the_mean_potentials_aligned": {"r²SCAN": {"valence_band_top_eV": 0.0, "conduction_band_bottom_eV": 4.17}, "HSE06": {"valence_band_top_eV": -0.7, "conduction_band_bottom_eV": 4.59}}, "host_static_permittivity_in_r²SCAN_principal_values": [27.3, 30.3, 32.2], "r²SCAN": {"moments_and_shares": "within VASP's atomic spheres", "by_charge": {"+1": {"no_atom_moved_in_this_functional": true, "nearest_atoms_Å": {"O": [1.87, 1.88, 1.88, 1.88]}, "largest_move_of_a_host_atom_Å": 0.17, "the_cell's_moment_μB": 0, "highest_filled_orbital": {"eV": -0.18, "percent_on_the_guest": 0}, "lowest_empty_orbital": {"eV": 4.35, "percent_on_the_guest": 0}}, "0": {"nearest_atoms_Å": {"O": [1.87, 1.87, 1.87, 1.9]}, "largest_move_of_a_host_atom_Å": 0.17, "percent_of_the_trapped_carrier_on_the_guest": 0}, "-1": {"is_settled": false, "nearest_atoms_Å": {"O": [1.85, 1.86, 2.13, 2.15, 2.21]}, "largest_move_of_a_host_atom_Å": 0.24, "the_cell's_moment_μB": 2, "moment_on_the_guest_μB": 0.0, "highest_filled_orbital": {"eV": 4.09, "percent_on_the_guest": 0}, "lowest_empty_orbital": {"eV": 4.43, "percent_on_the_guest": 0}}}}, "HSE06": {"moments_and_shares": "Hirshfeld's and Voronoi's, in our DFT code", "by_charge": {"+1": {"is_settled": false, "nearest_atoms_Å": {"O": [1.87, 1.87, 1.87, 1.88]}, "largest_move_of_a_host_atom_Å": 0.16, "the_cell's_moment_μB": 0, "highest_filled_orbital": {"eV": -0.18, "percent_on_the_guest": 0}, "lowest_empty_orbital": {"eV": 5.54, "percent_on_the_guest": 1}}, "-1": {"is_settled": false, "nearest_atoms_Å": {"O": [1.84, 1.85, 2.13, 2.15, 2.22]}, "largest_move_of_a_host_atom_Å": 0.23, "the_cell's_moment_μB": 2, "moment_on_the_guest_μB": 0.01, "highest_filled_orbital": {"eV": 4.46, "percent_on_the_guest": 1}, "lowest_empty_orbital": {"eV": 5.58, "percent_on_the_guest": 0}}}}, "DD-RSH-CAM": {"moments_and_shares": "Hirshfeld's and Voronoi's, in our DFT code", "by_charge": {"+1": {"nearest_atoms_Å": {"O": [1.87, 1.87, 1.87, 1.88]}, "largest_move_of_a_host_atom_Å": 0.15, "the_cell's_moment_μB": 0, "highest_filled_orbital": {"eV": -0.18, "percent_on_the_guest": 0}, "lowest_empty_orbital": {"eV": 6.71, "percent_on_the_guest": 1}}, "0": {"nearest_atoms_Å": {"O": [1.86, 1.86, 1.87, 1.89]}, "largest_move_of_a_host_atom_Å": 0.16, "the_cell's_moment_μB": 1, "moment_on_the_guest_μB": 0.01, "highest_filled_orbital": {"eV": 4.86, "percent_on_the_guest": 2}, "lowest_empty_orbital": {"eV": 6.7, "percent_on_the_guest": 1}}, "-1": {"is_settled": false, "nearest_atoms_Å": {"O": [1.83, 1.83, 2.14, 2.16, 2.24]}, "largest_move_of_a_host_atom_Å": 0.23, "the_cell's_moment_μB": 2, "moment_on_the_guest_μB": 0.01, "highest_filled_orbital": {"eV": 4.88, "percent_on_the_guest": 1}, "lowest_empty_orbital": {"eV": 6.75, "percent_on_the_guest": 0}}}}}, "structure": {"host": {"relaxed_in": "r²SCAN", "relaxed_by": "our DFT code", "cell": {"a": 6.855, "b": 6.871, "c": 3.238}, "sites": [["Hf", "2a", 0, 0, 0], ["Zr", "2c", 0.5, 0, 0.5], ["O", "4g", 0.3043, 0, 0], ["O", "4j", 0, 0.1935, 0.5]], "starting_structure": "a calculated one from the Materials Project"}, "defect_in_r²SCAN": {"supercell_vectors_Å": [[6.855, -6.871, 0.0], [-6.855, -6.871, 0.0], [0.0, 0.0, -9.715]], "the_16_nearest_atoms_from_the_guest_by_charge_Å": {"+1": [["O", -0.36, -1.68, -0.74], ["O", -1.68, 0.39, 0.75], ["O", 1.68, -0.38, 0.75], ["O", 0.36, 1.69, -0.74], ["Hf", 1.78, -1.84, -0.84], ["Hf", -1.78, 1.85, -0.84], ["Zr", -1.86, -1.79, 0.84], ["Zr", 1.86, 1.8, 0.84], ["O", -0.4, -1.7, 2.39], ["O", -1.7, 0.42, -2.39], ["O", 1.7, -0.42, -2.39], ["O", 0.4, 1.71, 2.39], ["Hf", 1.69, -1.69, 2.42], ["Zr", -1.69, -1.69, -2.42], ["Hf", -1.69, 1.7, 2.42], ["Zr", 1.69, 1.7, -2.42]], "0": [["O", -1.7, 0.36, 0.68], ["O", 0.31, 1.62, -0.88], ["O", 1.7, -0.41, 0.68], ["O", -0.35, -1.67, -0.82], ["Zr", 1.85, 1.77, 0.74], ["Hf", -1.77, 1.82, -0.93], ["Zr", -1.86, -1.81, 0.76], ["Hf", 1.78, -1.84, -0.92], ["O", -0.39, -1.71, 2.3], ["O", 0.35, 1.69, 2.35], ["O", 1.71, -0.45, -2.48], ["O", -1.73, 0.4, -2.49], ["Hf", -1.69, 1.69, 2.34], ["Hf", 1.7, -1.72, 2.33], ["Zr", 1.7, 1.69, -2.47], ["Zr", -1.68, -1.71, -2.5]], "-1, not settled": [["O", -1.82, 0.35, 0.08], ["O", 1.81, -0.43, 0.09], ["O", 0.35, 1.53, -1.43], ["O", -0.33, -1.6, -1.39], ["O", 0.33, 1.53, 1.57], ["O", -0.36, -1.63, 1.62], ["Zr", 1.93, 1.75, 0.12], ["Zr", -1.92, -1.83, 0.06], ["Hf", -1.73, 1.72, -1.55], ["Hf", 1.72, -1.79, -1.55], ["Hf", -1.72, 1.7, 1.72], ["Hf", 1.7, -1.78, 1.72], ["O", -1.74, 3.01, 0.09], ["O", 1.73, -3.09, 0.09], ["O", -1.73, 0.38, -3.15], ["O", 1.73, -0.45, -3.15]]}}}, "notes": {"on all the methods": ["Charges from +1 to −1 were calculated, in a supercell of 72 atoms whose images lie 9.7 Å apart. There, at one mean-value k-point, away from Γ, VASP relaxed 70 defect structures with PBEsol, and then, with r²SCAN, the best at each charge that the defect held. A relaxation stops, often at its first step in the second functional, once it is predicted to gain under 4 meV more in the first or 8 meV in the second (16 after its first step), and that gain is counted. One that runs out of steps may have up to 50 meV left. The size correction (after Kumagai and Oba) uses a static permittivity of 27 to 32 by axis. Of the structures in PBEsol, 48 began from random places, at charges of +1, 0 and −1, and nine of these came to no usable end. An earlier best structure at each such charge was also relaxed further in PBEsol, towards a tolerance of 0.2 meV. Where PBEsol left other forms near the best there, the lowest few were relaxed in r²SCAN too. Last, two in PBEsol began from the best structure of a nearby charge. That stage, with its finds carried to nearby charges, lowered the first supercell's own state by 0.93 eV at −1.", "At a charge of −1 the defect has more electrons than its kind usually holds. The extra electrons may be trapped on the host's atoms beside it, and no run shows whether they would be lower if trapped far away.", "Only its likeliest places and some random ones were calculated, so a lower one may have been missed.", "A guest that takes a host atom's site, and leaves that atom between the others, can count as this defect too, but the search often misses such forms. The values aren't compared with those of the two as separate defects, which may cost less.", "Only the nearest neighbours are listed, so longer bonds may be left out.", "Every value leaves out spin–orbit coupling, which in r²SCAN hardly changes the host's gap.", "The host was relaxed with its symmetry kept. On a coarser k-mesh that both codes took, VASP's gap with the supercell's PAW files differs from our DFT code's in HSE06 by −0.014 eV (−0.3%), and in DD-RSH-CAM by −0.007 eV (−0.1%).", "DD-RSH-CAM's share of exact exchange comes from the electronic permittivity in r²SCAN, and wasn't made self-consistent. Fitted to the screening in the random-phase approximation on r²SCAN's bands, its inverse range is 1.44 Å⁻¹.", "The search can still miss a lower structure. In 91 settled defects of a random sample, twelve further random starting structures at each charge that they held lowered the least energy at some Fermi level by over 0.1 eV in 11, in r²SCAN's first supercell. The median of those falls was 0.4 eV (17% of the gap), and the largest 1.9 eV. Counting unstable charges too, 27 of 424 states fell by over 0.1 eV. This record's search had one more round than was tested there, and how often that still misses a structure wasn't measured.", "To scale any error here, 0.1 eV is 1.9% of this crystal's gap in HSE06. The tests and other runs of ours that the methods' notes cite mostly used earlier builds of the programs."], "on r²SCAN": ["Aligned by the mean electrostatic potential, HSE06's valence-band top lies 0.70 eV below r²SCAN's, and its conduction-band bottom 0.42 eV above r²SCAN's, whose gap is 4.17 eV with the supercell's settings. Unless it is said below, a deep level stays put while those edges move, so its depth changes by that edge's shift.", "With r²SCAN, VASP also relaxed the states that are stable or nearly so in a larger supercell, of 144 atoms whose images lie 13.7 Å apart, and corrected them likewise. That changed their energies by −0.01 eV at +1, −0.02 eV at 0 with the electron trapped and −0.13 eV at −1. The results include those changes, while the structures and the relaxation that follows a capture are the first cell's. Any other charge takes the change of the nearest one that was repeated without a trapped carrier. Counting from the valence-band top, the first cell alone gave (+1/0) at 4.77 eV; (0/−1) unsettled at 5.21 eV.", "At the level (+1/0) the electron is localised on a single Zr (one with 6 O neighbours). Its energy is taken from the orbital that it fills, in the distorted cell with that orbital empty, since r²SCAN would spread it out, and moves with the conduction-band bottom from r²SCAN to HSE06.", "At a charge of +1, it has 4 O at 1.88 Å. At a charge of −1, with two unpaired electrons and 66% of the atoms' spin on four Zr, it has 5 O at 1.85 to 2.21 Å. At a charge of 0 the defect has the localised electron. 60% of its orbital is on one Zr, with 19% in all on two more Zr nearby. The first Zr's 6 bonds to O, of 2.05 to 2.19 Å, lengthen by between 0.00 and 0.10 Å.", "These energies put the crystal 53 meV per atom above its competing phases of other formulas, so it is taken as level with them, which narrows the chemical potentials' range or fixes them. From its element at 0 K, whatever else that would form, it costs 0.61 eV less.", "At a charge of 0 the defect can capture a hole from the valence-band top, which frees 4.76 eV. The atoms then move, by 1.2 amu^½ Å in mass-weighted distance, and give 0.86 eV to phonons, so the emission peaks at 3.90 eV. Of that relaxation, 0.33 eV is the correction for the cell's size, mostly for the ions' polarisation beyond it. The motion and its forces are only those within the cell. By the forces that set off that motion, the phonons' mean energy is 79 meV, and so the Huang–Rhys factor is 11. That makes the band 0.62 eV wide at half its height in the cold, and 0.64 eV at 300 K. The two states' parabolas cross 4.4 eV up, which is the classical barrier to capture without light. Any error in HSE06's gap passes into these energies. Stiff modes rule the phonons' mean energy, so the Huang–Rhys factor is a lower bound. The hole is taken from its band's edge, though by this method it first traps itself in this crystal, by 0.34 eV, which would lower the zero-phonon line by as much. In our tests of an earlier version of this method in GaN, emission peaks were 0.15 to 0.9 eV too low, or 4 to 26% of its gap.", "At a charge of −1, but for the move of the conduction-band bottom to HSE06's, electrons are bound hardly more deeply than in the perfect crystal, if at all, and may lie on the host. So that charge isn't counted. By this method an electron also traps itself in the perfect crystal, by 0.37 eV, so no more than the rest of its depth binds it to the defect. Whether a charge more negative than 0 is stable isn't known, since that turns on an energy that this method can't give.", "These numbers aren't settled, and are only for information. With the Fermi level at the valence-band top, the formation energy came out at 6.03 eV at a charge of −1. Counted from the valence-band top, the runs put the level (0/−1) at 5.10 eV.", "O₂ is taken as no richer than at 1000 K and 1 bar, and all else is at 0 K. With the Fermi level less than 3.83 eV above the valence-band top its energy is below zero, so it would form until it had pushed the Fermi level back. No growth is in equilibrium with so unstable a crystal. ", "HSE06 often makes so wide a gap too narrow, by a few tenths of an eV or, in the widest, by over 2 eV, so levels may lie further from one edge or both than is given, and one just inside the true gap may be missed. The edges' error also passes into the formation energies of charged states, and of those with a shallow or localised carrier.", "The chemical potentials rest on energies at 0 K in r²SCAN, by our DFT code, of the elements, the host and any competing phases, each relaxed within its symmetry and searched for lower magnetic states in small cells. Those phases were picked from lists of known and predicted crystals by earlier calculations and learned potentials' estimates, so one may have been missed. Unmeasured cells that seem to be only the host with a little of the guest weren't counted.", "The potentials depend on a compound of which our lists have no measured structure. If it isn't really so stable, the defect would usually cost less.", "Between the charges +1 and −1 this Li's Bader charge changes by only 0.01 e, so the carriers that make that difference probably lie mostly on the host's atoms."], "on HSE06": ["Our DFT code then relaxed the perfect cell and four of the defect's structures in HSE06, on the same lattice. The perfect cell's atoms moved by up to 0.01 Å, which gained 0.09 eV, and the defect's structures were given the same moves beforehand. The valence-band top and the gap of 5.36 eV are HSE06's by our DFT code for the crystal's own cell, whose atoms were relaxed likewise, but on a k-mesh and with its symmetry kept. That widened the gap by 0.06 eV.", "The study in r²SCAN has these doubts. At a charge of −1, but for the move of the conduction-band bottom to HSE06's, electrons are bound hardly more deeply than in the perfect crystal, if at all, and may lie on the host. So that charge isn't counted. By this method an electron also traps itself in the perfect crystal, by 0.37 eV, so no more than the rest of its depth binds it to the defect. Whether a charge more negative than 0 is stable isn't known, since that turns on an energy that this method can't give. The hybrid started only from its structures, so a level beside a charge of −1 isn't settled here either.", "A charge more negative than 0 would be unusual for this defect, and isn't counted.", "At each structure's end our DFT code searched for a lower electronic state, with the net spin free. The atoms were held in that search, so it can miss a state that is lower only once they have moved. For the states that count it found none more than 0.03 eV lower.", "With r²SCAN, VASP also relaxed the states that are stable or nearly so in a larger supercell, of 144 atoms whose images lie 13.7 Å apart, and corrected them likewise. That changed their energies by −0.01 eV at +1, −0.02 eV at 0 and −0.13 eV at −1. HSE06 wasn't run in that cell, and its energies at those charges are given the same changes. Any other charge takes the change of the nearest one that was repeated without a trapped carrier. Where its own electron is spread and not trapped, that state takes the change of the one without it.", "As the Fermi level rises through the gap, the defect's charge seems to go from +1 to −1. (+1/−1) isn't settled, and came out 5.16 eV above the valence-band top and 0.19 eV below the conduction-band bottom. It takes more than one electron at once, but there the charge 0 lies 0.01 eV higher, so near that a negative U isn't shown.", "Counting from the valence-band top, the study from r²SCAN's energies, in HSE06's gap of 5.30 eV on r²SCAN's structure, has (+1/0) at 4.76 eV; (0/−1) unsettled at 5.10 eV. That study's energy at a charge of 0 isn't plain r²SCAN's, whose self-interaction tends to spread a carrier. The trapped electron's energy is taken from its orbital, as calculated in the same structure without that carrier. Not all of that study's levels are settled.", "At a charge of +1, it has 4 O at 1.87 Å. At a charge of −1, with two unpaired electrons and 69% of the atoms' spin on four Zr, it has 5 O at 1.84 to 2.22 Å.", "The defect's own relaxation in HSE06 gained 0.00 eV at +1, 0.01 eV at 0 and 0.06 eV at −1. With self-interaction taken out, the study in r²SCAN traps an electron 0.54 eV from the conduction-band bottom, at a charge of 0. Methods can differ by half an eV or more on such a carrier, even on one structure.", "The following capture's numbers are only for information, and aren't settled, since one of its two states isn't counted as stable. At a charge of −1 the defect can capture a hole from the valence-band top, which frees 5.16 eV. The atoms then move, by 3.7 amu^½ Å in mass-weighted distance, and give 0.97 eV to phonons, so the emission peaks at 4.19 eV. Of that relaxation, 0.31 eV is the correction for the cell's size, mostly for the ions' polarisation beyond it. The motion and its forces are only those within the cell. By the forces that set off that motion, the phonons' mean energy is 53 meV, and so the Huang–Rhys factor is 18. That makes the band 0.53 eV wide at half its height in the cold, and 0.61 eV at 300 K. The two states' parabolas cross 4.5 eV up, which is the classical barrier to capture without light. Any error in HSE06's gap passes into these energies. This capture is at the level (0/−1), 5.16 eV above the valence-band top and 0.20 eV below the conduction-band bottom. That isn't among the levels above, since the state at a charge of 0 misses being stable by 0.01 eV where it comes nearest. In that state, with one unpaired electron and 53% of the atoms' spin on one Zr, it has 4 O at 1.86 to 1.90 Å.", "HSE06 often makes so wide a gap too narrow, by a few tenths of an eV or, in the widest, by over 2 eV, so levels may lie further from one edge or both than is given, and one just inside the true gap may be missed."], "on DD-RSH-CAM": ["Our DFT code then relaxed the perfect cell and four of the defect's structures in DD-RSH-CAM, on the same lattice. The perfect cell's atoms moved by up to 0.02 Å, which gained 0.13 eV, and the defect's structures were given the same moves beforehand. The valence-band top and the gap of 6.52 eV are DD-RSH-CAM's by our DFT code for the crystal's own cell, whose atoms were relaxed likewise, but on a k-mesh and with its symmetry kept. That widened the gap by 0.09 eV. DD-RSH-CAM's share of exact exchange falls from 100% at short range to 22% at long range, which is the inverse of the crystal's electronic permittivity, and is half way between at 0.3 Å. Where a band edge is made of d levels whose shell isn't full, DD-RSH-CAM's gap can be far too wide: by 1 to 3 eV in the monoxides from MnO to NiO (Liu et al., 2020, J. Phys.: Condens. Matter 32, 015502). In our tests it is 0.7 eV too wide in TiO₂, whose shell is empty, and in LiCoO₂, whose cobalt has no moment, it is 6.5 eV where HSE06 gives 4.2.", "The study in r²SCAN has these doubts. At a charge of −1, but for the move of the conduction-band bottom to HSE06's, electrons are bound hardly more deeply than in the perfect crystal, if at all, and may lie on the host. So that charge isn't counted. By this method an electron also traps itself in the perfect crystal, by 0.37 eV, so no more than the rest of its depth binds it to the defect. Whether a charge more negative than 0 is stable isn't known, since that turns on an energy that this method can't give. The hybrid started only from its structures, so a level beside a charge of −1 isn't settled here either.", "A charge more negative than 0 would be unusual for this defect, and isn't counted.", "At each structure's end our DFT code searched for a lower electronic state, with the net spin free. The atoms were held in that search, so it can miss a state that is lower only once they have moved. For the states that count it found none more than 0.03 eV lower.", "With r²SCAN, VASP also relaxed the states that are stable or nearly so in a larger supercell, of 144 atoms whose images lie 13.7 Å apart, and corrected them likewise. That changed their energies by −0.01 eV at +1, −0.02 eV at 0 and −0.13 eV at −1. DD-RSH-CAM wasn't run in that cell, and its energies at those charges are given the same changes. Any other charge takes the change of the nearest one that was repeated without a trapped carrier. Where its own electron is spread and not trapped, that state takes the change of the one without it.", "As the Fermi level rises through the gap, the defect's charge seems to go from +1 to 0, then −1. (+1/0) lies 5.95 eV above the valence-band top and 0.58 eV below the conduction-band bottom. (0/−1) isn't settled, and came out 6.04 eV above the valence-band top and 0.48 eV below the conduction-band bottom.", "Counting from the valence-band top, the study from r²SCAN's energies, in HSE06's gap of 5.3 eV, has (+1/0) at 4.76 eV; (0/−1) unsettled at 5.10 eV. That puts (+1/0) 0.54 eV below HSE06's conduction-band bottom. That study's energy at a charge of 0 isn't plain r²SCAN's, whose self-interaction tends to spread a carrier. The trapped electron's energy is taken from its orbital, as calculated in the same structure without that carrier. Not all of that study's levels are settled.", "At a charge of +1, it has 4 O at 1.87 Å. At a charge of 0, with one unpaired electron and 60% of the atoms' spin on one Zr, it has 4 O at 1.86 to 1.89 Å. At a charge of −1, with two unpaired electrons and 70% of the atoms' spin on four Zr, it has 4 O at 1.83 to 2.16 Å.", "The defect's own relaxation in DD-RSH-CAM gained 0.02 eV at +1, 0.03 eV at 0 and 0.13 eV at −1. With self-interaction taken out, the study in r²SCAN traps an electron 0.54 eV from the conduction-band bottom, at a charge of 0. Methods can differ by half an eV or more on such a carrier, even on one structure.", "At a charge of 0 the defect can capture a hole from the valence-band top, which frees 5.95 eV. The atoms then move, by 1.3 amu^½ Å in mass-weighted distance, and give 1.08 eV to phonons, so the emission peaks at 4.87 eV. Of that relaxation, 0.37 eV is the correction for the cell's size, mostly for the ions' polarisation beyond it. The motion and its forces are only those within the cell. By the forces that set off that motion, the phonons' mean energy is 79 meV, and so the Huang–Rhys factor is 14. That makes the band 0.69 eV wide at half its height in the cold, and 0.72 eV at 300 K. The two states' parabolas cross 5.5 eV up, which is the classical barrier to capture without light. Any error in DD-RSH-CAM's gap passes into these energies. Stiff modes rule the phonons' mean energy, so the Huang–Rhys factor is a lower bound. This hybrid's light, as it's calculated here, wasn't checked against measurement."]}, "run_times": ["HSE06 single point, with a search for lower states, in our DFT code, 2 runs (72 to 73 atoms): 1,085 to 2,356 s each on 8 vCPUs (Intel Xeon).", "HSE06 relaxation, with a search for lower states, in our DFT code, 6 runs (72 to 73 atoms): 541 to 2,909 s each on 8 vCPUs (AMD EPYC, Intel Xeon).", "HSE06 band edges of the host in our DFT code (6 atoms): 9 s on 16 vCPUs (AMD EPYC).", "HSE06 relaxation of the host's own cell in our DFT code (6 atoms): 38 s on 8 vCPUs (Intel Xeon).", "HSE06 band edges of the host in our DFT code (6 atoms): 15 s on 8 vCPUs (AMD EPYC).", "DD-RSH-CAM single point, with a search for lower states, in our DFT code, 2 runs (72 to 73 atoms): 435 to 1,540 s each on 8 vCPUs (AMD EPYC, Intel Xeon).", "DD-RSH-CAM relaxation, with a search for lower states, in our DFT code, 5 runs (72 to 73 atoms): 742 to 6,881 s each on 8 vCPUs (Intel Xeon).", "DD-RSH-CAM band edges of the host in our DFT code (6 atoms): 15 s on 16 vCPUs (AMD EPYC).", "DD-RSH-CAM relaxation of the host's own cell in our DFT code (6 atoms): 37 s on 8 vCPUs (AMD EPYC).", "DD-RSH-CAM band edges of the host in our DFT code (6 atoms): 45 s on 8 vCPUs (Intel Xeon).", "HSE06 single point of a reference in our DFT code (1 atoms): 10 s on 8 vCPUs (AMD EPYC).", "r²SCAN single point, with a search for lower states, in our DFT code, 4 runs (72 to 73 atoms): 46 to 277 s each on 8 vCPUs (AMD EPYC, Intel Xeon).", "r²SCAN single point of a reference in our DFT code (1 atoms): 3 s on 8 vCPUs (AMD EPYC)."]}